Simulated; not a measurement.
{"formula": "C5H4NBr3", "space_group": "C2/m", "property": "electric field gradients and quadrupole couplings", "method": {"name": "r²SCAN+rVV10", "program": "dft", "known_error": "In our tests on 74 crystals, 83 quadrupole couplings of various elements lay typically 10% from the measured ones, and within 25% four times in five, though small ones can be far off."}, "notes": ["The gradients are for atoms at rest. Vzz is the tensor's principal value of largest size. A coupling is the size of eQVzz/h, for the isotope's tabulated quadrupole moment Q (Stone, IAEA, INDC(NDS)-0833, 2021). A site's number counts its element's sites in the structure's order.", "Our tests had no ²H, and no ¹⁴N in a molecule. Where water or a CH₃, NH₃ or NH₄ group turns, a measured coupling is an average, and can be far smaller.", "The remaining notes are on the crystal's structure and ground state.", "In a crystal of molecules, the gap in r²SCAN+rVV10 was typically 35 to 45% narrower than by G₀W₀ in our tests."], "caution": "Some of these results are doubtful; see the notes after them.", "values": {"sites": {"C1": {"Vzz_1e21_V_per_m2": -2.82, "asymmetry": 0.29}, "C2": {"Vzz_1e21_V_per_m2": 3.12, "asymmetry": 0.16}, "C3": {"Vzz_1e21_V_per_m2": -2.95, "asymmetry": 0.81}, "C4": {"Vzz_1e21_V_per_m2": -2.82, "asymmetry": 0.24}, "C5": {"Vzz_1e21_V_per_m2": -3.26, "asymmetry": 0.61}, "H1": {"Vzz_1e21_V_per_m2": 2.87, "asymmetry": 0.06, "isotope": "2H", "quadrupole_coupling_size_MHz": 0.198, "highest_NQR_line_MHz": 0.152}, "H2": {"Vzz_1e21_V_per_m2": 2.78, "asymmetry": 0.09, "isotope": "2H", "quadrupole_coupling_size_MHz": 0.192, "highest_NQR_line_MHz": 0.148}, "H3": {"Vzz_1e21_V_per_m2": 2.26, "asymmetry": 0.16, "isotope": "2H", "quadrupole_coupling_size_MHz": 0.156, "highest_NQR_line_MHz": 0.124}, "H4": {"Vzz_1e21_V_per_m2": 2.55, "asymmetry": 0.1, "isotope": "2H", "quadrupole_coupling_size_MHz": 0.176, "highest_NQR_line_MHz": 0.136}, "N": {"Vzz_1e21_V_per_m2": 2.13, "asymmetry": 0.27, "isotope": "14N", "quadrupole_coupling_size_MHz": 1.05, "highest_NQR_line_MHz": 0.86}, "Br1": {"Vzz_1e21_V_per_m2": 79.5, "asymmetry": 0.07, "Vzz_axis": "along a (towards a neighbouring C)", "isotope": "79Br", "quadrupole_coupling_size_MHz": 594, "highest_NQR_line_MHz": 297}, "Br2": {"Vzz_1e21_V_per_m2": 80.6, "asymmetry": 0.14, "Vzz_axis": "towards a neighbouring C", "isotope": "79Br", "quadrupole_coupling_size_MHz": 602, "highest_NQR_line_MHz": 302}, "Br3": {"Vzz_1e21_V_per_m2": 8.06, "asymmetry": 0.74, "Vzz_axis": "towards a neighbouring H", "isotope": "79Br", "quadrupole_coupling_size_MHz": 60.2, "highest_NQR_line_MHz": 32.7}}}, "structure": {"cell": {"a": 11.557, "b": 6.755, "c": 10.412, "beta": 93.87}, "sites": [["C", "4i", 0.0902, 0, 0.258], ["C", "4i", 0.1416, 0, 0.1419], ["C", "4i", 0.1587, 0, 0.3721], ["C", "4i", 0.2621, 0, 0.1434], ["C", "4i", 0.3285, 0, 0.2585], ["H", "4i", 0.0905, 0, 0.051], ["H", "4i", 0.1255, 0, 0.4667], ["H", "4i", 0.3213, 0, 0.4576], ["H", "4i", 0.4227, 0, 0.2678], ["N", "4i", 0.2737, 0, 0.3679], ["Br", "4i", 0.0722, 0, 0.7352], ["Br", "4i", 0.3335, 0, 0.9863], ["Br", "4i", 0.3606, 0, 0.6612]], "relaxed_in": "r²SCAN+rVV10", "starting_structure": "a measured one from the Crystallography Open Database"}, "ground_state": {"method": "r²SCAN+rVV10", "program": "dft", "energy_above_hull_meV_per_atom": 248, "magnetic_order": "none"}, "notes_on_the_results": {"notes": ["By Löwdin's projections, Br1's p orbital along the axis of Vzz holds 1.15 electrons, and the two across it 1.93 each on average; Br2's p orbital along the axis of Vzz holds 1.15 electrons, and the two across it 1.94 each on average; Br3's p orbital along the axis of Vzz holds 1.84 electrons, and the two across it 1.94 each on average. These counts move charge from anions to cations, so they compare only between sites with like neighbours, and to about 0.03 electron. In our tests such counts followed large changes of a gradient, but not always those of about 10%.", "Where the asymmetry is near 1, Vzz's sign and axis say little."]}, "run_times": {"this_property": ["r²SCAN+rVV10 single point with electric field gradients (26 atoms, 96 k-points): 10 s on 16 vCPUs (AMD EPYC).", "r²SCAN+rVV10 single point (26 atoms, 96 k-points): 13 s on 16 vCPUs (AMD EPYC).", "Together these used 6.1 vCPU-minutes."]}}